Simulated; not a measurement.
{"material": "amorphous Hf₄₀Sc₃₆Zr₂₄ oxide", "family": "amorphous high-κ oxides", "design": {"base": "Zr", "second": "Hf", "second_percent": 40, "third": "Sc", "third_percent": 36, "fourth": null, "fourth_percent": 0, "nitrogen": 0}, "nominal_atomic_percent": {"Hf": 14.18, "O": 64.54, "Sc": 12.77, "Zr": 8.51}, "method": "One cell of this glass, which learned potentials quenched from the melt and DFT then relaxed. One cell's values scatter about the glass's. Springs kept the hot anions from pairing. So fast a quench leaves more disorder than a real glass has, and the composition may really crystallise or unmix. VASP then calculated the cells in r²SCAN+rVV10 at one k-point, without spin. A cell counts as relaxed if no force is over 0.15 eV/Å. A learned potential proposes how the ions follow a strain or a field, and directions in which it slides are pinned. That can leave one cell's modulus a fifth too high. The moduli are Voigt's averages, an upper bound. Neighbours are counted within 1.32 times the cation's usual distance to its three nearest anions, and their means are over the cations. The mean bond length averages each kind of bond's median. The formation energy is from the elements' crystals and molecules, whose runs had their own cutoff and k-meshes, with no correction. The electrons' responses are plain r²SCAN's. The spectrum is of independent electrons on a finer mesh, with the empty bands raised by HSE06's shift. Tauc's line is fitted where α is 30,000 to 200,000 per cm, and no gap is given where it ends well below the cells' lowest transitions. The index is at 633 nm, from ε∞ in a finite field, with that spectrum's dispersion.", "check_against_measurements": {"summary": "Against measurements on dense films and bulk glasses of oxides and oxynitrides, this method's mean error, and its root-mean-square error in a change, were: density 1% low and 5% (45 cases); Young's modulus 18% low and 21% (29 cases); index 1% high and 3% (34 cases); dielectric constant κ 3% low and 37% (76 cases); Tauc gap 13% low and 23% (31 cases, and 1 with no value). Over amorphous materials of all sorts, they were 1% high and 2% for 50 bond lengths, and 1% high and 13% for 53 coordination numbers. No formation energy or thermal conductivity was compared.", "properties": {"density": {"bar": "met", "least_change_taken_as_resolved": "12%"}, "Young's modulus": {"bar": "missed, with an error in a change of 21% (23% among films), against a bar of 11% and 64% for predicting no change", "least_change_taken_as_resolved": "26%"}, "refractive index": {"bar": "missed, with an error in a change of 4.1% among films, against a bar of 3.5% and 19% for predicting no change", "least_change_taken_as_resolved": "7%"}, "dielectric constant κ": {"bar": "missed, with an error in a change of 37% (45% among films), against a bar of 15% and 90% for predicting no change", "least_change_taken_as_resolved": "57%"}, "Tauc gap": {"bar": "missed, with an error in a change of 23%, against a bar of 9% and 39% for predicting no change", "least_change_taken_as_resolved": "26%"}, "mean bond length": {"bar": "missed, with an error in a change of 2.7% among films, against a bar of 2% and 22% for predicting no change", "least_change_taken_as_resolved": "4%"}, "mean coordination number": {"bar": "missed, with an error in a change of 13% (15% among films), against a bar of 10% and 69% for predicting no change", "least_change_taken_as_resolved": "17%"}}}, "atoms_in_the_cell": {"Hf": 14, "O": 64, "Sc": 12, "Zr": 9}, "density_g_per_cm3": 6.972, "youngs_modulus_gpa": 152.479, "mean_coordination": 6.571, "mean_bond_length_angstrom": 2.116, "formation_energy_ev_per_atom": -3.738, "static_dielectric_constant": 22.737, "refractive_index": 2.165, "tauc_gap_ev": 5.107, "bulk_modulus_gpa": 128.465, "shear_modulus_gpa": 58.547, "electronic_dielectric_constant": 4.535, "hse06_gap_between_levels_at_gamma_ev": 4.963, "failures": [], "structure_from_the_learned_potential": {"cubic_cell_side_angstrom": 10.564, "positions_angstrom": {"Hf": [[9.598, 2.668, 2.021], [7.516, 7.747, 5.138], [4.063, 7.752, 9.611], [4.056, 10.053, 4.548], [5.236, 4.877, 4.631], [0.863, 0.555, 4.07], [4.102, 5.106, 1.512], [2.353, 2.484, 1.351], [9.916, 8.915, 2.152], [4.612, 2.082, 9.609], [5.595, 2.339, 6.51], [5.725, 2.303, 2.212], [6.164, 5.348, 7.848], [2.647, 10.319, 7.995]], "O": [[9.376, 2.375, 7.92], [2.297, 3.927, 7.798], [3.744, 9.103, 2.731], [9.178, 7.443, 9.149], [3.791, 3.346, 2.759], [5.653, 8.511, 4.387], [6.035, 4.319, 1.707], [5.481, 0.522, 5.501], [3.578, 6.833, 0.806], [2.428, 9.065, 9.845], [6.528, 7.018, 1.42], [0.628, 6.53, 6.834], [5.828, 6.743, 9.327], [9.28, 4.406, 3.388], [7.024, 5.838, 4.12], [8.036, 8.935, 3.395], [4.949, 9.147, 0.401], [1.027, 7.834, 1.559], [0.846, 2.813, 10.511], [10.26, 10.279, 5.62], [8.272, 1.701, 5.41], [9.547, 7.403, 5.107], [0.825, 6.266, 10.157], [9.114, 7.032, 1.699], [7.64, 9.414, 0.89], [4.381, 1.081, 7.761], [4.253, 8.959, 7.902], [2.543, 10.002, 5.879], [6.06, 3.005, 4.195], [9.488, 4.389, 6.137], [9.143, 1.716, 0.232], [4.726, 5.892, 6.328], [2.907, 0.989, 3.791], [2.836, 0.962, 9.768], [1.048, 6.032, 3.3], [10.506, 4.532, 8.624], [6.007, 0.29, 2.897], [1.003, 2.012, 5.443], [3.035, 6.279, 8.619], [1.446, 0.603, 1.365], [10.296, 9.59, 0.339], [4.037, 5.929, 3.38], [4.134, 1.369, 1.224], [4.048, 3.402, 5.649], [2.005, 4.627, 1.306], [3.69, 3.646, 10.486], [7.436, 6.722, 6.879], [9.661, 0.451, 2.959], [7.864, 4.936, 8.834], [0.904, 2.59, 2.907], [5.328, 3.491, 8.296], [6.89, 9.279, 8.963], [1.56, 4.506, 5.443], [0.928, 9.082, 3.706], [6.682, 4.105, 6.254], [2.454, 7.389, 5.237], [7.65, 9.63, 6.039], [7.823, 2.164, 2.733], [1.023, 1.149, 8.002], [9.305, 10.488, 8.908], [1.016, 8.986, 7.811], [6.986, 1.109, 7.825], [9.21, 4.39, 0.919], [6.32, 1.826, 0.115]], "Sc": [[0.527, 8.151, 9.677], [9.07, 3.549, 9.549], [5.965, 9.978, 7.35], [2.433, 7.465, 3.135], [8.075, 3.607, 4.851], [7.627, 0.364, 10.015], [1.882, 4.672, 9.611], [7.699, 5.525, 2.164], [3.169, 10.118, 0.917], [10.483, 5.551, 4.827], [2.508, 3.02, 4.44], [9.316, 5.986, 7.696]], "Zr": [[0.776, 8.44, 5.878], [7.746, 0.332, 4.005], [0.568, 3.158, 7.079], [0.359, 0.845, 9.983], [9.026, 0.553, 7.073], [5.946, 8.797, 2.207], [2.66, 5.777, 6.684], [7.484, 7.802, 10.133], [0.289, 5.864, 1.465]]}}, "structure_relaxed_by_dft": {"cubic_cell_side_angstrom": 10.517, "positions_angstrom": {"Hf": [[9.589, 2.679, 2.0], [7.502, 7.705, 5.125], [4.059, 7.72, 9.554], [3.883, 9.727, 4.648], [5.244, 4.865, 4.62], [0.851, 0.547, 3.988], [4.093, 5.088, 1.511], [2.34, 2.467, 1.327], [9.834, 8.894, 2.088], [4.579, 2.092, 9.556], [5.645, 2.261, 6.442], [5.695, 2.265, 2.238], [6.162, 5.309, 7.82], [2.581, 10.307, 7.982]], "O": [[9.286, 2.376, 7.909], [2.307, 3.738, 7.846], [3.784, 9.136, 2.666], [9.193, 7.443, 9.028], [3.768, 3.29, 2.743], [5.667, 8.41, 4.301], [6.002, 4.285, 1.748], [5.294, 0.413, 5.52], [3.555, 6.862, 0.864], [2.439, 9.038, 9.786], [6.479, 6.975, 1.419], [0.987, 6.484, 6.6], [5.795, 6.672, 9.318], [9.384, 4.473, 3.324], [7.073, 5.741, 4.11], [8.099, 8.848, 3.416], [4.938, 9.138, 0.354], [1.005, 7.811, 1.464], [0.75, 2.854, 0.004], [10.062, 10.222, 5.491], [7.991, 1.72, 5.507], [9.517, 7.287, 5.359], [0.739, 6.169, 10.161], [9.051, 7.014, 1.612], [7.681, 9.332, 0.879], [4.325, 1.053, 7.769], [4.158, 8.875, 7.796], [2.306, 10.156, 5.937], [5.928, 2.937, 4.232], [9.439, 4.359, 6.084], [9.041, 1.728, 0.239], [4.744, 5.92, 6.302], [2.891, 0.882, 3.819], [2.718, 1.043, 9.765], [1.084, 6.177, 3.364], [10.492, 4.567, 8.484], [6.183, 0.308, 2.821], [0.888, 1.98, 5.38], [3.058, 6.142, 8.651], [1.414, 0.6, 1.41], [10.271, 9.576, 0.284], [4.0, 5.872, 3.379], [4.122, 1.344, 1.216], [4.004, 3.505, 5.719], [2.002, 4.634, 1.354], [3.664, 3.653, 10.455], [7.363, 6.707, 6.862], [9.586, 0.509, 2.862], [7.886, 5.004, 8.783], [0.937, 2.587, 2.901], [5.319, 3.462, 8.237], [6.821, 9.18, 8.939], [1.579, 4.37, 5.413], [0.819, 9.047, 3.616], [6.665, 4.091, 6.206], [2.775, 7.922, 4.952], [7.56, 9.564, 6.028], [7.843, 2.329, 2.871], [0.921, 1.123, 7.953], [9.182, 10.446, 8.876], [0.958, 8.918, 7.783], [6.89, 1.074, 7.831], [9.118, 4.393, 0.904], [6.279, 1.855, 0.133]], "Sc": [[0.562, 8.075, 9.676], [9.065, 3.605, 9.496], [5.881, 9.891, 7.332], [2.526, 7.473, 2.953], [8.047, 3.628, 4.767], [7.532, 0.355, 9.975], [1.836, 4.642, 9.619], [7.669, 5.492, 2.124], [3.145, 10.09, 0.91], [0.012, 5.507, 4.83], [2.558, 2.884, 4.44], [9.302, 6.043, 7.54]], "Zr": [[0.889, 8.446, 5.808], [7.818, 0.321, 4.023], [0.522, 3.085, 7.035], [0.282, 0.858, 9.941], [8.955, 0.532, 7.041], [5.941, 8.789, 2.179], [2.796, 5.411, 6.745], [7.503, 7.711, 10.066], [0.27, 5.83, 1.548]]}}, "run_times": ["melt and quench on the learned potential PET-MAD-S 1.6 (with VASP's single points, to correct its pressure), 6 runs (96 to 101 atoms): 6,217 to 8,061 s each on 4 vCPUs (AMD EPYC, Intel Xeon).", "r²SCAN+rVV10 relaxation in VASP, 6 runs (96 to 101 atoms): 359 to 2,119 s each on 16 vCPUs (AMD EPYC, Intel Xeon).", "r²SCAN response to a field in VASP, 4 runs (96 to 101 atoms): 1,337 to 3,682 s each on 16 vCPUs (AMD EPYC, Intel Xeon).", "r²SCAN+rVV10 force constants in VASP, 4 runs (96 to 101 atoms): 805 to 1,584 s each on 16 vCPUs (AMD EPYC, Intel Xeon).", "r²SCAN+rVV10 elastic constants in VASP, 6 runs (96 to 101 atoms): 1,259 to 3,743 s each on 16 vCPUs (AMD EPYC, Intel Xeon).", "HSE06 levels in VASP, 4 runs (96 to 101 atoms): 298 to 375 s each on 16 vCPUs (AMD EPYC, Intel Xeon).", "r²SCAN optical spectrum in VASP, 4 runs (96 to 101 atoms): 698 to 1,335 s each on 16 vCPUs (AMD EPYC, Intel Xeon)."]}